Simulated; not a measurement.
{"formula": "MgMoO4", "space_group": "C2/m", "property": "phonon spectrum", "method": {"name": "harmonic phonons by finite displacements in r²SCAN", "program": "The DFT code for the forces and phonopy 4.13 for the interpolation, with our own scripts for the force constants and sums", "known_error": "In our tests of r²SCAN on insulators without moments, the highest optical frequency at Γ, without any longitudinal shift, was typically 1.3% from the measured one (91 crystals) and the entropy at 298 K 1.2% (62), with nine in ten within about 6 and 4%, but one soft polar mode was 30% too low."}, "notes": ["The force constants are from frozen waves at 6 distinct wavevectors, on a superlattice that is at least 13 Å across.", "The LO–TO splitting is from Born charges and ε∞ found by perturbation theory with r²SCAN.", "The optical frequencies at Γ are without the shift of the longitudinal modes.", "The sums over the modes are given whether or not the crystal survives to each temperature, and leave out anharmonicity and thermal expansion.", "An instability between the calculated wavevectors could be missed, as could a weak one to a uniform strain.", "The Debye temperature is that of a Debye spectrum with the same mean frequency, and can lie far from the usual one, which rests on the sound waves.", "The dispersion's lines are in the reciprocal axes of the conventional cell, and run from Γ up to the wave that doubles the primitive cell. A point with * is interpolated, which is least sure for the lowest branches, and can make a real mode imaginary. At ζ = 0 the longitudinal modes have their shift for that direction.", "Wavevectors q are in the reciprocal axes of the conventional cell.", "The remaining notes are on the crystal's structure and ground state.", "In a wide-gap oxide of Ti, V, Nb, Ta, Mo or W, the gap in r²SCAN is typically 0 to 15% below the measured edge of absorption, by our tests."], "caution": "Some of these results are doubtful; see the notes after them.", "values": {"has_imaginary_modes": null, "highest_frequency_cm-1": 1026, "optical_frequencies_at_gamma_cm-1": [41, 69, 84, 90, 91, 92, 108, 124, 127, 128, 143, 159, 164, 184, 191, 201, 207, 210, 215, 223, 232, 277, 278, 279, 282, 293, 302, 304, 305, 312, 314, 314, 325, 328, 330, 339, 340, 342, 348, 350, 356, 358, 359, 368, 374, 376, 376, 381, 392, 409, 409, 424, 431, 729, 766, 781, 819, 833, 861, 882, 889, 913, 921, 945, 950, 964, 974, 985, 990], "highest_longitudinal_frequency_at_gamma_cm-1": 1025, "frequencies_at_zone_boundary_cm-1": {"q = (1, 0, 1/2)": [20, 59, 71, 72, 84, 87, 101, 103, 113, 135, 140, 149, 155, 159, 163, 164, 170, 190, 194, 225, 229, 241, 248, 260, 262, 267, 275, 289, 290, 291, 295, 298, 302, 310, 312, 314, 315, 328, 329, 331, 338, 340, 343, 346, 370, 375, 383, 388, 401, 404, 409, 420, 422, 431, 431, 455, 731, 740, 783, 801, 851, 862, 877, 893, 900, 901, 962, 970, 980, 984, 997, 1016], "q = (1, 0, 0)": [32, 69, 89, 94, 96, 99, 105, 108, 111, 121, 123, 140, 152, 154, 166, 166, 170, 187, 194, 206, 218, 234, 238, 250, 251, 264, 272, 280, 291, 291, 301, 304, 305, 305, 311, 324, 324, 327, 334, 338, 348, 355, 358, 361, 364, 369, 374, 374, 376, 390, 392, 414, 417, 428, 443, 446, 725, 781, 783, 805, 831, 875, 880, 888, 893, 913, 959, 970, 984, 985, 987, 1024], "q = (0, 0, 1/2)": [52, 62, 64, 66, 67, 84, 86, 105, 108, 124, 126, 130, 147, 149, 149, 162, 179, 211, 213, 217, 220, 229, 239, 250, 254, 268, 281, 292, 293, 295, 302, 302, 308, 309, 318, 322, 325, 330, 334, 342, 342, 343, 343, 352, 354, 358, 369, 373, 374, 383, 398, 398, 407, 414, 445, 451, 755, 765, 783, 815, 839, 859, 889, 904, 916, 931, 955, 962, 974, 985, 989, 994], "q = (1/2, 1/2, 0)": [52, 61, 65, 73, 81, 83, 91, 111, 112, 117, 122, 132, 145, 146, 156, 172, 179, 181, 195, 203, 207, 226, 243, 247, 251, 272, 285, 288, 290, 296, 298, 303, 309, 313, 322, 323, 327, 329, 335, 338, 347, 350, 352, 355, 356, 367, 372, 377, 379, 384, 385, 398, 413, 420, 432, 460, 742, 759, 784, 827, 845, 856, 882, 891, 907, 919, 945, 962, 978, 979, 996, 1022], "q = (1/2, 1/2, 1/2)": [65, 67, 76, 80, 87, 92, 96, 103, 106, 113, 124, 134, 138, 147, 161, 174, 180, 197, 211, 215, 215, 248, 254, 256, 263, 268, 272, 286, 291, 295, 298, 302, 306, 307, 311, 313, 321, 328, 328, 332, 336, 338, 357, 360, 365, 371, 379, 386, 387, 390, 394, 403, 419, 424, 434, 440, 740, 743, 802, 824, 836, 862, 881, 893, 906, 908, 956, 970, 976, 984, 997, 1007]}, "dispersion_cm-1": {"(ζ, 0, 0)": {"ζ = 0": [0, 0, 0, 41, 69, 84, 90, 91, 92, 108, 124, 127, 128, 144, 159, 164, 184, 191, 202, 207, 210, 221, 223, 233, 278, 279, 280, 282, 293, 302, 304, 305, 314, 315, 318, 325, 328, 333, 339, 342, 348, 350, 356, 358, 359, 364, 368, 376, 377, 380, 392, 396, 409, 409, 431, 467, 753, 766, 781, 819, 838, 861, 882, 896, 913, 921, 950, 964, 973, 974, 990, 1020], "ζ = 1/2*": [48, 54, 67, 72, 90, 90, 91, 102, 108, 109, 125, 134, 138, 150, 159, 166, 170, 189, 191, 204, 214, 222, 231, 247, 268, 275, 277, 288, 289, 291, 294, 306, 312, 313, 313, 320, 331, 336, 337, 344, 344, 350, 355, 359, 360, 369, 369, 373, 382, 384, 388, 403, 411, 417, 432, 461, 742, 772, 782, 813, 833, 870, 880, 893, 906, 915, 958, 969, 972, 981, 988, 1022], "ζ = 1": [32, 69, 89, 94, 96, 99, 105, 108, 111, 121, 123, 140, 152, 154, 166, 166, 170, 187, 194, 206, 218, 234, 238, 250, 251, 264, 272, 280, 291, 291, 301, 304, 305, 305, 311, 324, 324, 327, 334, 338, 348, 355, 358, 361, 364, 369, 374, 374, 376, 390, 392, 414, 417, 428, 443, 446, 725, 781, 783, 805, 831, 875, 880, 888, 893, 913, 959, 970, 984, 985, 987, 1024]}, "(0, ζ, 0)": {"ζ = 0": [0, 0, 0, 41, 69, 84, 90, 91, 92, 108, 124, 128, 128, 143, 159, 164, 184, 194, 201, 207, 210, 215, 229, 232, 277, 278, 279, 282, 296, 302, 304, 312, 314, 315, 321, 328, 330, 339, 339, 340, 342, 348, 350, 357, 358, 359, 373, 374, 376, 377, 381, 392, 409, 424, 431, 474, 729, 766, 781, 833, 836, 861, 882, 889, 913, 921, 945, 955, 974, 985, 990, 1025], "ζ = 1/2*": [45, 65, 68, 76, 86, 87, 89, 102, 113, 117, 121, 130, 140, 145, 152, 167, 181, 184, 193, 212, 213, 221, 239, 243, 270, 280, 280, 285, 286, 294, 301, 304, 304, 313, 313, 318, 321, 328, 337, 344, 347, 348, 356, 358, 364, 364, 372, 374, 379, 384, 385, 400, 417, 428, 431, 460, 727, 768, 783, 831, 838, 859, 879, 892, 907, 908, 958, 964, 973, 985, 989, 1026], "ζ = 1": [32, 69, 89, 94, 96, 99, 105, 108, 111, 121, 123, 140, 152, 154, 166, 166, 170, 187, 194, 206, 218, 234, 238, 250, 251, 264, 272, 280, 291, 291, 301, 304, 305, 305, 311, 324, 324, 327, 334, 338, 348, 355, 358, 361, 364, 369, 374, 374, 376, 390, 392, 414, 417, 428, 443, 446, 725, 781, 783, 805, 831, 875, 880, 888, 893, 913, 959, 970, 984, 985, 987, 1024]}, "(0, 0, ζ)": {"ζ = 0": [0, 0, 0, 41, 69, 84, 90, 91, 92, 108, 124, 127, 128, 143, 159, 164, 184, 191, 203, 207, 210, 222, 223, 236, 278, 279, 279, 282, 293, 302, 304, 305, 312, 314, 315, 325, 328, 331, 339, 342, 342, 348, 356, 358, 359, 365, 368, 376, 377, 379, 383, 392, 409, 409, 431, 482, 757, 766, 781, 819, 837, 861, 882, 913, 918, 921, 950, 964, 974, 985, 990, 991], "ζ = 1/4*": [28, 36, 58, 73, 80, 81, 87, 93, 100, 100, 123, 129, 137, 142, 163, 163, 180, 191, 208, 218, 220, 225, 226, 246, 268, 277, 283, 289, 294, 294, 301, 306, 306, 313, 314, 322, 326, 328, 336, 342, 343, 346, 347, 356, 359, 361, 371, 372, 379, 380, 392, 396, 404, 412, 436, 470, 756, 766, 782, 817, 837, 861, 885, 906, 919, 927, 952, 963, 974, 986, 988, 993], "ζ = 1/2": [52, 62, 64, 66, 67, 84, 86, 105, 108, 124, 126, 130, 147, 149, 149, 162, 179, 211, 213, 217, 220, 229, 239, 250, 254, 268, 281, 292, 293, 295, 302, 302, 308, 309, 318, 322, 325, 330, 334, 342, 342, 343, 343, 352, 354, 358, 369, 373, 374, 383, 398, 398, 407, 414, 445, 451, 755, 765, 783, 815, 839, 859, 889, 904, 916, 931, 955, 962, 974, 985, 989, 994]}}, "density_of_states": {"bin_width_cm-1": 100, "percent_of_modes": [10, 16, 17, 28, 7, 0, 0, 4, 7, 10, 1]}, "mean_frequency_cm-1": 400, "mean_frequency_by_element_cm-1": {"Mg": 308, "Mo": 300, "O": 447}, "debye_temperature_of_the_mean_frequency_K": 766, "widest_gap_cm-1": 235, "branch_groups": [{"branches": 56, "range_cm-1": [0, 490], "kinetic_energy_percent": {"O": 61, "Mg": 21, "Mo": 17}}, {"branches": 10, "range_cm-1": [725, 934], "kinetic_energy_percent": {"O": 83, "Mo": 17}}, {"branches": 6, "range_cm-1": [945, 1026], "kinetic_energy_percent": {"O": 91}}], "zero_point_energy_meV_per_atom": 74.3, "vibrational_free_energy_meV_per_atom": {"50 K": 74, "100 K": 72, "200 K": 63, "298 K": 46, "600 K": -39, "1000 K": -207}, "vibrational_entropy_J_per_K_mol_atoms": {"50 K": 1.5, "100 K": 5.1, "200 K": 13.0, "298 K": 19.6, "600 K": 34.0, "1000 K": 45.9}, "isochoric_heat_capacity_J_per_K_mol_atoms": {"50 K": 3.1, "100 K": 7.9, "200 K": 14.7, "298 K": 18.2, "600 K": 22.5, "1000 K": 24.0}, "isochoric_specific_heat_at_298_K_J_per_g_K": 0.593, "mean_on_site_force_constant_N_per_m": {"Mg": 148, "Mo": 982, "O": 275}, "rms_displacement_along_one_axis_at_298_K_Å": null, "rms_displacement_along_one_axis_at_0_K_Å": null, "rms_displacement_by_axis_at_298_K_Å": null}, "measured": ["Measured: heat capacity 26.57 cal/(mol K) (298 K).", "Measured: heat capacity 110.9 J/(mol K) (296.39 K).", "Measured: heat capacity 26.57 cal/(mol K), or 18.53 J/(K·mol of atoms) (298 K).", "Measured: standard entropy 118.8 J/(mol K) (298 K).", "Measured: standard entropy 29 cal/(mol K), or 20.2 J/(K·mol of atoms) (298 K)."], "structure": {"cell": {"a": 10.289, "b": 9.276, "c": 7.042, "beta": 107.12}, "sites": [["Mg", "4g", 0, 0.1793, 0], ["Mg", "4i", 0.201, 0, 0.3579], ["Mo", "4h", 0, 0.2496, 0.5], ["Mo", "4i", 0.2697, 0, 0.905], ["O", "4i", 0.1407, 0, 0.0392], ["O", "4i", 0.1995, 0, 0.6453], ["O", "8j", 0.0417, 0.1527, 0.3037], ["O", "8j", 0.1343, 0.3441, 0.0282], ["O", "8j", 0.1419, 0.3555, 0.6084]], "relaxed_in": "r²SCAN", "starting_structure": "a measured one from the Crystallography Open Database"}, "ground_state": {"method": "r²SCAN", "program": "dft", "energy_above_hull_meV_per_atom": 0, "magnetic_order": "none"}, "notes_on_the_results": {"notes": ["The zone's boundary is listed only where a wave doubles the cell. The softest mode there has 93% of its kinetic energy on O. O moves furthest.", "A mode at Γ or on the zone's boundary is too soft, beside the calculation's noise, to be sure of its frequency or that it's real, so the displacements are unsettled and may be far off, and the sums at 50 to 200 K are less sure than the rest."]}, "run_times": {"this_property": ["r²SCAN single point (24 atoms, 4×4×4 k-mesh): 23 s on 4 vCPUs (AMD EPYC).", "r²SCAN single point, 176 runs: from 8 s (24 atoms, 4×4×4 k-mesh) to 53 s (48 atoms, 32 k-points) on 16 vCPUs, summing to 90 min.", "r²SCAN DFPT permittivity and Born charges with their ground state (24 atoms, 36 k-points, further k-points of its own for the field's response): 14 s on 16 vCPUs (AMD EPYC).", "phonopy, phonon spectrum and thermal properties from given force constants (24 atoms): 6 s on 4 vCPUs (AMD EPYC).", "phonopy, phonon density of states from given force constants (24 atoms): 3 s on 4 vCPUs (AMD EPYC).", "phonopy, phonon dispersion from given force constants (24 atoms): 1 s on 4 vCPUs (AMD EPYC).", "Together these used 24 vCPU-hours."]}}